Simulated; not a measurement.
{"title": "A matched pair for the selective deposition of Mo: Mo(CO)₆, with no inhibitor, on CoSi₂(111) and on SiO₂", "precursor": "Mo(CO)₆ [hexacarbonylmolybdenum]", "co-reactant": "H₂ [hydrogen]", "series": ["Selective deposition: Mo(CO)₆ [hexacarbonylmolybdenum], with no inhibitor, on two surfaces. The first is each member in turn, and the second is amorphous SiO₂ with 4.1 OH per nm²", "Selective deposition: each precursor, with no inhibitor, on two surfaces. The first is bare CoSi₂(111), ending in a Si–Co–Si trilayer, and the second is amorphous SiO₂ with 4.1 OH per nm²"], "method": "Plane-wave PAW DFT, on periodic slabs. Learned potentials quenched any glass and proposed the poses and paths, and r²SCAN+rVV10 refined the lowest, so it gives the structures, bond lengths and charges. The other functionals' energies are single points on those structures, with hybrids only where the slab has a gap. A lower pose or path may exist, and only a few sorts of first reaction were searched.", "known_errors": "Such calculations failed our test of whether they predict a measured selectivity. A kinetic rule, which we fixed beforehand, turned their energies into a call of growth on one surface, on the other, or with no selectivity. It was right for 22 of 50 published cases (44%), where always saying “no selectivity” is right for 25. Of the 25 selective cases it got 6 and had 3 backwards, and it called 9 of the other 25 selective. Where all the functionals agreed it was right for 19 of 38. On 24 further cases it got 11, as does that same guess. This tests the slabs, the energies and that rule together, and says nothing of any one energy's accuracy. The simpler comparisons of rates that are given here weren't tested themselves, and neither they nor the methods' agreement should be read as a forecast of whether or where a film grows. Each surface is one small, ideal patch, which is taken to stay as it is. A rate is that of the most reactive site that was found, however scarce, so a face with few such sites can seem as reactive as one with many. Steps, grain boundaries, dirt, later reactions, the precursor's decomposition in the gas and the growth of nuclei are left out, so a ratio of first steps' rates isn't a film's selectivity. This method's transition states missed our check against measurements: r²SCAN+rVV10 put 18 of 19, mostly of small molecules on silicon and metals, lower against the gas than experiments do, and was off by 0.38 eV on average (76% of their mean size, or 3.7 decades in a rate at 250 °C), and rev-vdW-DF2 by 0.30 eV (59%). A second check judged r²SCAN+rVV10's mean errors by pass marks that we fixed beforehand. Its measurements are mostly of small molecules, and its desorptions mostly of weakly bound ones, near 200 K. The 55 free-energy barriers to desorption from metals were 22% off, mostly too high, which passes, but is no better than guessing one value for all (rev-vdW-DF2 was 30% off, mostly too low, and misses). Without Au and Ag r²SCAN+rVV10's error is 32%, which would miss. The 31 on bare oxides and graphite were 18% off, which passes (rev-vdW-DF2 was 29% off, and misses). The 20 prefactors of desorption were 1.5 decades off, mostly too high, which only just passes, but is no better than guessing one value for all. The 16 free-energy barriers to a first reaction on metals were 26% off, mostly too low, which misses (rev-vdW-DF2 was 26% off, mostly too low, and misses). The 14 free-energy barriers to a layer's decomposition on metals were 51% off, mostly too high, which misses, and is no better than guessing one value for all (rev-vdW-DF2 was 50% off, and misses). The worst was four times too high, in a perfect layer that left its fragments no free site, and 3 more layers gave no value. The 10 chances that a precursor reacts at a collision were 4.2 decades off, too high in 8, which misses, and is no better than guessing one value for all (rev-vdW-DF2 was 4.0 decades off, too high in 8, and misses). About half of those references are our estimates from the dose that saturates a face, whereas the calculation is for its best site. The 12 chances that H₂ or CH₄ reacts at a collision with a metal were 1.6 decades off, too high in 12, which passes (rev-vdW-DF2 was 1.0 decades off, too high in 10, and passes). The 43 full layers' densities were 27% off, which misses. On metals the outcome was right for 42 of 43 molecules that react on heating, and 18 of 27 that leave whole, which misses. Another 5 of its slowest cases hadn't ended. No rate was checked for a precursor of Mo, Ru or Hf, on a native oxide, or for any precursor on a layer. The SiO₂ slab isn't in its lowest form. The values here count from the slab as it was prepared, unless they say otherwise.", "definitions": "Energies are electronic ones, in eV, with no zero-point term. A binding energy, a top and a reaction energy count from the surface and the molecule apart, and are negative where they lie lower. A reaction's top is its highest saddle, or what stands in for one, and its products may lie higher still. Its barrier is that top above the whole molecule's bound state, as it's given. No barrier was searched between that state and the gas or a path's start, so the desorption barrier is taken as the binding's size. A reaction's values are those of the site where its path was followed, and its product may lie lower at another. A table of the fastest reaction's rates takes each method's own fastest at each temperature. A star marks what is bound to the surface, and ·H a molecule or ligand that has taken up a hydrogen.", "rates": {"about": "Rates are by transition-state theory, from each named method's energies on r²SCAN+rVV10's structures, with a value for each temperature. The spread is the range of the methods' logarithms. rev-vdW-DF2 and optB88-vdW are close kin, so their agreement shows little. Gases are ideal, with their translation, rigid rotation, symmetry number and spin. Calculated vibrations are r²SCAN+rVV10's harmonic ones, of the whole molecule and of the surface's light atoms that it engages. A small imaginary one counts as real, and any under 50 cm⁻¹ is raised to that. Estimated vibrations come from a rule of ours, which turns a gas's rigid motions into soft vibrations and is fitted to calculated ones, so their prefactors are only typical ones. On 919 calculated states, most of them outside that fit, it misses the free energy's thermal part by 12% on average (about 13-fold in a rate at 280 °C), and by far more with bulky ligands, so it's shifted to match a like calculated state where there is one. Every site is taken to cover 0.2 nm², to match the calculated one, to ignore its neighbours and to trap each molecule that strikes it while it's empty. Desorption follows from that by detailed balance. “At once” marks a constant over kT/h, about 10¹³ s⁻¹, where this theory fails and no spread is given. A reaction's rate is how fast an unreacted site is converted for good, if that were its only reaction. A product can fall back until its by-product leaves, or until a further step uses it up, which is assumed to take a second. Only the time that a site spends unreacted is counted, so a rate can exceed that step's. An H atom that splits off an arriving molecule on a metal is assumed not to return. The rate includes the wait for a molecule, so it can't exceed the collisions, and methods that all reach that limit may still differ on the barrier. Tunnelling, other conformers and a weakly bound molecule's free gliding are left out, so the spread isn't the whole error. These are single steps on an ideal face, and not rates of growth.", "celsius": [150, 250, 350], "pressures_Pa": {"precursor": 10, "co-reactant": 100}}, "surfaces": {"CoSi₂(111)": {"is": "bare CoSi₂(111), ending in a Si–Co–Si trilayer", "work_function_eV": {"r²SCAN+rVV10": 5.33}}, "SiO₂": {"is": "amorphous SiO₂ with 4.1 OH per nm²", "note": "This is one patch of 1.5 nm² of one glass, whose sites differ from each other and from other patches'. It has strained small rings, and hollows about 5 Å deep.", "slab's_band_edges_from_the_vacuum_eV": {"r²SCAN+rVV10": {"highest_filled": -8.15, "lowest_empty": -1.93}, "HSE06-D3(BJ)": {"highest_filled": -9.09, "lowest_empty": -1.75}}}}, "precursor_on_the_clean_surfaces": {"CoSi₂(111)": {"cell": "1.10 nm², 81 atoms before the gas, 3×3 k-points and 540 eV", "doubts": ["Some of these results are doubtful; see the notes after them."], "whole_molecule": {"held_by": "2 bonds between its C and the face's Co, 2 bonds between its O and the face's Si, 3 bonds between its C and the face's Si and 1 bond between its Mo and the face's Si", "shortest_distances_Å": {"its C to the face's Co": 1.8, "its O to the face's Si": 1.74, "its C to the face's Si": 1.97}, "its_most_stretched_bond": "Mo–C, by 24%", "bader_charge_of_the_bound_molecule_e": -2.51, "binding_energy_eV": {"r²SCAN+rVV10": -0.99, "rev-vdW-DF2": -0.45, "optB88-vdW": -0.25, "spread": "0.74 eV (75%)"}, "vibrations": "calculated", "desorption": {"log10_prefactor_per_second_at_250_C": 20.6, "log10_rate_constant_per_second": {"r²SCAN+rVV10": [9.2, 11.4, 12.9], "rev-vdW-DF2": ["at once", "at once", "at once"], "optB88-vdW": ["at once", "at once", "at once"]}}}, "fastest_reaction_by_r²SCAN+rVV10_at_250_C": {"equation": "Mo(CO)₆ → Mo(CO)₅* + CO*", "doubts": ["Some of these results are doubtful; see the notes after them."], "sort": "scission of its Mo–CO bond", "lengths_at_its_top_Å": {"Mo–C, parting": 2.86}, "bader_charge_of_the_gas's_atoms_at_its_end_e": -0.31, "barrier_eV": {"r²SCAN+rVV10": 0.19, "rev-vdW-DF2": 0.15, "optB88-vdW": 0.19, "spread": "0.04 eV (21%)"}, "top_eV": {"r²SCAN+rVV10": -0.8, "rev-vdW-DF2": -0.29, "optB88-vdW": -0.07, "spread": "0.73 eV (91%)"}, "reaction_energy_eV": {"r²SCAN+rVV10": -2.29, "rev-vdW-DF2": -1.91, "optB88-vdW": -1.87, "spread": "0.42 eV (18%)"}, "vibrations": "calculated", "log10_prefactor_per_second_at_250_C": 12.8, "notes_on_the_results": {"doubts": ["One of its bonds parts where no saddle was located, so its saddle is that of another stage.", "Its reaction energy is that of a lower form of the product, to which no way was calculated."]}}, "log10_rate_of_the_fastest_reaction_per_site_per_second": {"r²SCAN+rVV10": [4.2, 3.5, 2.4], "rev-vdW-DF2": [-0.5, -1.2, -1.6], "optB88-vdW": [-3.2, -3.4, -3.5], "spread": [7.4, 6.9, 5.9]}, "notes_on_the_results": {"doubts": ["The face has rearranged under the bound molecule, in that 1 of its Si–Si bonds parted. The binding includes that, and no barrier to it was searched for.", "The bound molecule has a bond far longer than in the gas (Mo–C, by 24%), so it's only loosely called whole."]}}, "SiO₂": {"cell": "1.45 nm², 101 atoms before the gas, 1×1 k-points and 540 eV", "whole_molecule": {"held_by": "2 hydrogen bonds between its O and the face's H", "shortest_distances_Å": {"its O to the face's H": 1.9}, "bader_charge_of_the_bound_molecule_e": 0.0, "binding_energy_eV": {"r²SCAN+rVV10": -0.76, "rev-vdW-DF2": -0.64, "optB88-vdW": -0.95, "HSE06-D3(BJ)": -0.89, "ωB97M-V": -0.78, "spread": "0.31 eV (41%)"}, "vibrations": "calculated", "desorption": {"log10_prefactor_per_second_at_250_C": 17.6, "log10_rate_constant_per_second": {"r²SCAN+rVV10": [9.9, 11.4, 12.3], "rev-vdW-DF2": [11.3, 12.5, "at once"], "optB88-vdW": [7.5, 9.5, 10.8], "HSE06-D3(BJ)": [8.3, 10.1, 11.3], "ωB97M-V": [9.6, 11.1, 12.2], "spread": [3.8, 3.0, null]}}}, "fastest_reaction_by_r²SCAN+rVV10_at_250_C": {"equation": "Mo(CO)₆ → Mo(CO)₅* + CO", "sort": "loss of its CO to the gas", "lengths_at_its_top_Å": {"Mo–C, parting": 3.02, "Mo–O, forming": 2.88}, "barrier_eV": {"r²SCAN+rVV10": 1.13, "rev-vdW-DF2": 1.16, "optB88-vdW": 1.09, "HSE06-D3(BJ)": 1.14, "ωB97M-V": 0.99, "spread": "0.17 eV (15%)"}, "top_eV": {"r²SCAN+rVV10": 0.37, "rev-vdW-DF2": 0.52, "optB88-vdW": 0.14, "HSE06-D3(BJ)": 0.25, "ωB97M-V": 0.22, "spread": "0.38 eV (103%)"}, "reaction_energy_with_the_by_product_in_the_gas_eV": {"r²SCAN+rVV10": 0.25, "rev-vdW-DF2": 0.41, "optB88-vdW": 0.06, "HSE06-D3(BJ)": 0.16, "ωB97M-V": 0.05, "spread": "0.36 eV (144%)"}, "desorption_barrier_of_the_by_product_eV": {"r²SCAN+rVV10": 0.11, "rev-vdW-DF2": 0.09, "optB88-vdW": 0.14, "HSE06-D3(BJ)": 0.12, "ωB97M-V": 0.11, "spread": "0.05 eV (45%)"}, "vibrations": "calculated", "log10_prefactor_per_second_at_250_C": 13.3}, "log10_rate_of_the_fastest_reaction_per_site_per_second": {"r²SCAN+rVV10": [-5.7, -4.7, -4.0], "rev-vdW-DF2": [-7.4, -6.1, -5.2], "optB88-vdW": [-2.9, -2.5, -2.1], "HSE06-D3(BJ)": [-4.2, -3.5, -3.0], "ωB97M-V": [-3.8, -3.2, -2.7], "spread": [4.5, 3.6, 3.1]}}}, "co_reactant_on_the_clean_surface": {"CoSi₂(111)": {"cell": "1.10 nm², 81 atoms before the gas, 3×3 k-points and 510 eV", "whole_molecule": {"held_by": "no bond or hydrogen bond, going by distances", "shortest_distances_Å": {"its H to the face's Si": 3.5}, "bader_charge_of_the_bound_molecule_e": -0.01, "binding_energy_eV": {"r²SCAN+rVV10": -0.04, "rev-vdW-DF2": -0.06, "optB88-vdW": -0.08, "spread": "0.04 eV"}, "vibrations": "calculated", "desorption": {"log10_prefactor_per_second_at_250_C": 11.0, "log10_rate_constant_per_second": {"r²SCAN+rVV10": [11.5, 11.4, 11.3], "rev-vdW-DF2": [11.3, 11.2, 11.2], "optB88-vdW": [11.0, 11.0, 11.0], "spread": [0.5, 0.4, 0.3]}}}, "fastest_reaction_by_r²SCAN+rVV10_at_250_C": {"equation": "H₂ → H* + H* (one of its paths)", "doubts": ["Some of these results are doubtful; see the notes after them."], "sort": "a reaction in which its H–H bond parts", "lengths_at_its_top_Å": {"H–H, parting": 0.76, "H–Si, forming": 2.72}, "bader_charge_of_the_gas's_atoms_at_its_end_e": -0.92, "barrier_eV": {"r²SCAN+rVV10": 0.35, "rev-vdW-DF2": 0.48, "optB88-vdW": 0.52, "spread": "0.17 eV (49%)"}, "top_eV": {"r²SCAN+rVV10": 0.3, "rev-vdW-DF2": 0.42, "optB88-vdW": 0.44, "spread": "0.14 eV (47%)"}, "reaction_energy_eV": {"r²SCAN+rVV10": -0.82, "rev-vdW-DF2": -0.55, "optB88-vdW": -0.47, "spread": "0.35 eV (43%)"}, "vibrations": "calculated", "log10_prefactor_per_second_at_250_C": 11.0, "notes_on_the_results": {"doubts": ["By r²SCAN+rVV10 at 250 °C its H could return within a second, so its rate holds only if that H is carried off."]}}, "log10_rate_of_the_fastest_reaction_per_site_per_second": {"r²SCAN+rVV10": [1.8, 2.6, 3.2], "rev-vdW-DF2": [0.5, 1.6, 2.3], "optB88-vdW": [0.2, 1.3, 2.1], "spread": [1.6, 1.3, 1.1]}, "other_reactions": [{"equation": "H₂ → H* + H* (one of its paths)", "r²SCAN+rVV10": {"top_eV": 0.31, "reaction_energy_eV": -0.82}}]}}, "co_reactant_on_what_the_precursor_leaves_at_250_C": {"SiO₂": {"the_fragment": "It's the product of Mo(CO)₆ → Mo(CO)₅* + CO. The fragment is taken as given. By r²SCAN+rVV10 at 250 °C and 10 Pa it forms at 10^-4.7 s⁻¹ for each site. An atom that is called the face's may be the fragment's.", "cell": "1.45 nm², 112 atoms before the gas, 1×1 k-points and 540 eV", "doubts": ["Some of these results are doubtful; see the notes after them."], "whole_molecule": {"held_by": "no bond or hydrogen bond, going by distances", "shortest_distances_Å": {"its H to the face's Si": 3.43}, "bader_charge_of_the_bound_molecule_e": 0.0, "binding_energy_eV": {"r²SCAN+rVV10": -0.07, "rev-vdW-DF2": -0.12, "optB88-vdW": -0.1, "HSE06-D3(BJ)": -0.1, "ωB97M-V": -0.05, "spread": "0.07 eV"}, "vibrations": "calculated", "desorption": {"log10_prefactor_per_second_at_250_C": 11.3, "log10_rate_constant_per_second": {"r²SCAN+rVV10": [11.5, 11.5, 11.5], "rev-vdW-DF2": [10.9, 11.0, 11.0], "optB88-vdW": [11.2, 11.2, 11.2], "HSE06-D3(BJ)": [11.1, 11.2, 11.2], "ωB97M-V": [11.7, 11.7, 11.6], "spread": [0.8, 0.7, 0.6]}}}, "fastest_reaction_by_r²SCAN+rVV10_at_250_C": {"equation": "Mo(CO)₅* + H₂ → Mo(CO)₅(H₂), which leaves the face", "sort": "displacement of the whole fragment from the face", "lengths_at_its_top_Å": {"Mo–O, parting": 3.05, "Mo–H, forming": 2.65}, "barrier_eV": {"r²SCAN+rVV10": 0.42, "rev-vdW-DF2": 0.44, "optB88-vdW": 0.45, "HSE06-D3(BJ)": 0.39, "ωB97M-V": 0.41, "spread": "0.06 eV (14%)"}, "top_eV": {"r²SCAN+rVV10": 0.35, "rev-vdW-DF2": 0.31, "optB88-vdW": 0.36, "HSE06-D3(BJ)": 0.29, "ωB97M-V": 0.36, "spread": "0.07 eV (20%)"}, "reaction_energy_with_the_by_product_in_the_gas_eV": {"r²SCAN+rVV10": 0.83, "rev-vdW-DF2": 0.69, "optB88-vdW": 1.06, "HSE06-D3(BJ)": 0.88, "ωB97M-V": 0.79, "spread": "0.37 eV (45%)"}, "desorption_barrier_of_the_by_product_eV": {"r²SCAN+rVV10": 0.82, "rev-vdW-DF2": 0.72, "optB88-vdW": 0.97, "HSE06-D3(BJ)": 0.97, "ωB97M-V": 0.81, "spread": "0.25 eV (30%)"}, "vibrations": "calculated", "log10_prefactor_per_second_at_250_C": 10.7}, "log10_rate_of_the_fastest_reaction_per_site_per_second": {"r²SCAN+rVV10": [0.0, 1.2, 1.9], "rev-vdW-DF2": [0.7, 1.6, 2.2], "optB88-vdW": [-2.5, -0.1, 1.4], "HSE06-D3(BJ)": [-0.3, 1.5, 2.3], "ωB97M-V": [0.1, 1.2, 1.9], "spread": [3.2, 1.7, 0.9]}, "other_reactions": [{"equation": "Mo(CO)₅* + H₂ → Mo(CO)₄(H₂)* + CO", "doubts": ["Some of these results are doubtful; see the notes after them."], "r²SCAN+rVV10": {"top_eV": 1.08, "reaction_energy_with_the_by_product_in_the_gas_eV": 0.98}, "notes_on_the_results": {"doubts": ["Its saddle is DFT's version of a proposed path's top, and wasn't joined to the reactants and the product, so a higher one may lie on the way."]}}], "notes_on_the_results": {"doubts": ["D3's coefficients for Mo switch near these structures, by a step of about 0.08 eV for each such atom, so HSE06-D3(BJ)'s values are less sure."]}}}, "comparison": {"about": "These are calculated steps on ideal slabs, and no forecast of whether or where a film grows, even where the methods agree. A rule that we built on such steps called 22 of 50 published cases of selective deposition rightly (44%), where always saying “no selectivity” gets 25. What follows comes from the same states as the rates above. The precursor's uptake is how often an empty site gains it for at least a second. Where the bound molecule stays that long, every collision is assumed to count, less any that a calculated saddle before that state turns back. Otherwise it's the collisions times the chance of its likeliest reaction that leaves its central atom there. It has a range where a product can fall back or carry that atom off, or where the whole molecule, if it ignored its neighbours, would fill most sites but leaves within a second, as the further step that uses that state up takes a second or no time. Where r²SCAN+rVV10 has a by-product leave within that second, its calculated exit is the further step, and gives no range.", "log10_of_the_precursor's_uptake_on_CoSi₂(111)_over_that_on_SiO₂": {"r²SCAN+rVV10": [9.8, 8.2, 6.4], "rev-vdW-DF2": [6.9, 4.9, 3.6], "optB88-vdW": [-0.3, -0.9, -1.3], "spread": [10.1, 9.1, 7.7]}, "at_250_C": "By r²SCAN+rVV10, on CoSi₂(111) the precursor is taken up by reacting (Mo(CO)₆ → Mo(CO)₅* + CO*), at about 10^4 s⁻¹. On CoSi₂(111) part of that reaction's way has no calculated top, so the rate may be too high. On SiO₂ the precursor is taken up by reacting (Mo(CO)₆ → Mo(CO)₅* + CO), at about 10^-5 s⁻¹. Its calculated uptake is at least tenfold faster on CoSi₂(111) by r²SCAN+rVV10 and rev-vdW-DF2, but within tenfold on the two by optB88-vdW."}, "run_times": {"about": "Measured hours of all the calculations that this pair draws on, most of which other records share. A card is a GPU.", "programs": ["dft", "dft", "PET-MAD-S 1.6.0", "simple-dftd3 1.7"], "r²SCAN+rVV10": {"core_hours": 665.64}, "rev-vdW-DF2": {"core_hours": 39.46}, "optB88-vdW": {"core_hours": 42.81}, "HSE06-D3(BJ)": {"core_hours": 7.72, "card_hours": 0.04}, "ωB97M-V": {"core_hours": 40.62, "card_hours": 0.08}, "searches, and other runs": {"core_hours": 125.33, "card_hours": 0.1}}}